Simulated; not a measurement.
{"formula": "C5H8F4N2O", "space_group": "C2/c", "property": "lattice thermal conductivity", "of": {"temperature_K": 300}, "method": {"name": "the phonons' Boltzmann equation with three-phonon, four-phonon and isotope scattering, and wave-like tunnelling between branches, on forces from r²SCAN+rVV10", "program": "The DFT code, phono3py 4.13 and FourPhonon 1.3, with our own scripts for the force constants", "known_error": "In our tests near 300 K, some in PBEsol, crystals that were too anharmonic for this method or had imaginary modes came out at 0.3 to 4 times the measured value."}, "notes": ["An element's sites are numbered in the order in which the structure lists them.", "Wavevectors q are in the reciprocal axes of the conventional cell.", "The remaining notes are on the crystal's structure and ground state.", "In a crystal of molecules, the gap in r²SCAN+rVV10 was typically 35 to 45% narrower than by G₀W₀ in our tests."], "caution": "Some of these results are doubtful; see the notes after them.", "values": {"conductivity_W_per_m_K": null}, "structure": {"cell": {"a": 9.994, "b": 10.467, "c": 6.734, "beta": 106.48}, "sites": [["C", "4e", 0, 0.1902, 0.25], ["C", "8f", 0.0094, 0.2697, 0.0651], ["C", "8f", 0.1075, 0.081, 0.3132], ["H", "8f", 0.0332, 0.2095, 0.9469], ["H", "8f", 0.0876, 0.3219, 0.5025], ["H", "8f", 0.1607, 0.0755, 0.4787], ["H", "8f", 0.1832, 0.0752, 0.2241], ["O", "4e", 0, 0.9843, 0.25], ["N", "8f", 0.1136, 0.3709, 0.1316], ["F", "8f", 0.1197, 0.4283, 0.945], ["F", "8f", 0.2442, 0.3049, 0.1934]], "relaxed_in": "r²SCAN+rVV10", "starting_structure": "a measured one from the Crystallography Open Database"}, "ground_state": {"method": "r²SCAN+rVV10", "program": "dft", "energy_above_hull_meV_per_atom": 716, "magnetic_order": "none"}, "notes_on_the_results": {"notes": ["The conductivity isn't settled, since the calculation gives its phonons a mean width of 28.6% of their frequencies, counting none as over 100%, which is too wide for the method, whose limit is 8%. That width may be the method's error, since the crystal has stiff bonds, with phonons up to 3106 cm⁻¹, and where such bonds swing, as in a molecular ion, this method can overstate four-phonon scattering. Without four-phonon scattering, whose calculated rates are unsure once they are so high, the mean width would be 3.6%. The fitted force constants give no imaginary phonon.", "Much of the heat would pass by tunnelling between modes, which this method overestimates in a crystal of weakly bound layers, chains or molecules. The solution itself came to 1.56 W/(m K), as a mean over directions. That and the figures below may be far off, and count as no values. In our tests, crystals that were too anharmonic mostly came out at 0.4 to 0.9 times their measured conductivities, but CuI at 4 times. The force constants were fitted to the forces in 70 randomly displaced supercells, with Born charges found by perturbation theory with r²SCAN.", "By direction, the solution came to 1.68 W/(m K) along a, 1.05 along b and 1.95 along c. The lowest isn't settled, since much of it is tunnelling between modes, which this method overestimates across weakly bound layers or chains. The middle principal value, 1.67, may be too high, since 96% of it is tunnelling between modes, which this method overestimates across weakly bound chains or molecules.", "The heat capacity is 1.99 MJ/(m³ K). In displacements as large as classical thermal motion's, the cubic forces are 13% of the harmonic ones. The strongest bonds set that figure, which says little of a loosely held atom. Over all the modes, most of which carry little heat, the phonons' widths are on average 28.6% of their frequencies, and would be 3.6% without four-phonon scattering. Four-phonon collisions make 55% of the scattering of those that carry the heat.", "Half of the heat is carried by phonons below 44 cm⁻¹, and nine tenths below 110, in a spectrum that reaches 3106 and whose widest gap runs from 1514 to 3039. Half is carried by free paths of over 1.8 nm, in modes that hold 0.65% of the heat capacity. Half is carried by phonons that are faster than 1.9 km/s, and half by those that live longer than 0.97 ps. These medians follow whichever modes still carry the heat, so more scattering can raise them.", "By frequency, in steps of 50 cm⁻¹ from zero, the shares of the heat are 61, 28, 2, 1, 0, 0, 1 and 2%, with 4% above 400. By branch, counted from the lowest at each wavevector, the first 6 carry 21, 23, 15, 11, 5 and 3%, and the other 114 together 21%.", "These are the 8 modes with the largest shares of the heat on this mesh of 150 wavevectors, each with its number of equivalent wavevectors, its frequency, speed and lifetime, and their joint share: branch 3 at q = (0, 0, 1/5), ×2, 33 cm⁻¹, 3.1 km/s, 1.9 ps, 6.5%; branch 2 at q = (1/5, 0, −1/5), ×2, 28 cm⁻¹, 2.5 km/s, 2.8 ps, 5.7%; branch 1 at q = (1/5, 0, 0), ×2, 14 cm⁻¹, 2.1 km/s, 5.2 ps, 4.8%; branch 1 at q = (0, 0, 1/5), ×2, 21 cm⁻¹, 2.0 km/s, 3.6 ps, 4.8%; branch 4 at q = (0, 1/3, 0), ×2, 43 cm⁻¹, 3.7 km/s, 0.86 ps, 4.5%; branch 4 at q = (1/5, 1/3, 0), ×4, 49 cm⁻¹, 3.0 km/s, 0.65 ps, 3.5%; branch 2 at q = (0, 0, 1/5), ×2, 26 cm⁻¹, 2.5 km/s, 1.6 ps, 3.4%; branch 2 at q = (1/5, 1/3, −1/5), ×4, 34 cm⁻¹, 2.1 km/s, 1.2 ps, 3.0%. The modes nearest Γ also stand for the longer waves that the mesh misses, so their shares, and those of the lowest frequencies, depend on the mesh. The four-phonon rates are sampled at random, so the lifetime and share of a mode that is scattered mostly that way can be far off.", "It would be 19% higher without four-phonon scattering, the same with one isotope of each element, and the same by relaxation times, which treat every collision as resisting the flow. Tunnelling between modes gives 94% of it, or 1.5 W/(m K), which is left out of the shares of the heat above. In grains of 100 nm, whose walls scatter every phonon, it is 1.55 W/(m K), or 99% as much. That includes 1.5 W/(m K) of tunnelling, which was calculated again with the walls' scattering added to the modes' widths. Of the heat in those grains, tunnelling aside, half is carried below 44 cm⁻¹ and nine tenths below 111, and the lowest three branches carry 59%. Tunnelling isn't calculated again for the mean values without four-phonon scattering and with one isotope of each element, but is held at 1.5 W/(m K).", "By the fitted force constants, the lowest optical mode at Γ is 29 cm⁻¹, with 41% of its kinetic energy on O, 22% on C (10% on C3), 19% on H and 15% on F (14% on F1); and the lowest mode of the waves that double the cell, at the zone-boundary point q = (1, 0, 0), is 31 cm⁻¹, with 41% of its kinetic energy on O, 22% on F (20% on F1), 17% on C and 17% on H. Under 40 cm⁻¹ the fit can be off by tens of cm⁻¹, and can hide a weak instability. A mode can be low because its atoms are heavy, so these shares needn't show which atom is held most loosely.", "At 300 K its phonons are strongly damped. Heat then also shifts their frequencies, which is left out, and can change the value by a third or more. The widths and the four-phonon share may be too high, and the conductivity too low, since the crystal has stiff bonds, with phonons up to 3106 cm⁻¹, and where such bonds swing, as in a molecular ion, this method can overstate four-phonon scattering. Hydrogen's zero-point motion is large, and its effect on the force constants is left out. In our test, r²SCAN gave LiH 1.5 times its measured conductivity, and NaH 3 times a pressed pellet's.", "In its harmonic spectrum, by frozen waves, a mode at Γ or on the zone's boundary is too soft, beside the calculation's noise, to be sure of its frequency or that it's real.", "The remaining notes are on the crystal's structure and ground state.", "Its volume ends 7% smaller than in the measured structure from which it began. The calculation leaves out thermal and zero-point expansion."]}, "run_times": {"this_property": ["Drawing of randomly displaced supercells: 12 s on 4 vCPUs (Intel Xeon).", "r²SCAN+rVV10 single point, 74 runs: from 6 s (120 atoms, 4 k-points) to 33 s (200 atoms, 2×2×2 k-mesh) on 16 vCPUs, summing to 19 min.", "r²SCAN DFPT permittivity and Born charges with their ground state (40 atoms, 36 k-points, further k-points of its own for the field's response): 12 s on 16 vCPUs (Intel Xeon).", "phono3py and FourPhonon, phonon Boltzmann transport with three-phonon scattering and randomly sampled four-phonon processes, after a fit of force constants to given forces (40 atoms, 150 three-phonon q-points): 18 min on 16 vCPUs (AMD EPYC).", "Together these used 9.9 vCPU-hours."]}}